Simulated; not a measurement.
{"step": "CH3O* → CH3* + O*", "face": "Al₃Ta(110)", "about": "Part of a network of reactions for the thermal atomic layer deposition of Al3Ta on itself. The slab was cut from the crystal at rev-vdW-DF2's lattice (a = 3.846, c = 8.550 Å), and is 8.1 Å thick, with its lowest 57% of atoms held and Al outermost. In rev-vdW-DF2 it had the lowest surface energy of 23 endings of 9 low-index faces that aren't polar, each in its smallest cell, at chemical potentials midway between those of the film's equilibria with its two neighbouring solids. In rev-vdW-DF2's tests of this slab with Cl, CO and an adatom, a finer k-mesh than the energies' moved an energy of adsorption by up to 0.01 eV (0.7%), a wider cell (where the site was the same) by 0.01 eV (0.6%), and more held layers by 0.04 eV (2.3%), where the percentages are of those energies' mean size.", "method": "Plane-wave PAW DFT in our DFT code. rev-vdW-DF2 made the structures and vibrations, from starts that learned potentials proposed, and r²SCAN+rVV10, optB88-vdW and RPBE are single points on those structures. optB88-vdW is close kin to rev-vdW-DF2, so their agreement shows little, and RPBE has no dispersion, so it binds large fragments too weakly. A star marks what is adsorbed. Each fragment is alone in its cell on a clean face, where a film that grows is crowded and rough. Energies are electronic, with no zero-point energy unless they say so. The slab is Al66Ta18, with its lowest 48 atoms held, in a cell of 1.40 nm² by 25 Å, with a dipole correction. Its k-mesh is 2×2 shifted for structures and 3×3 for energies, which are extrapolated from a Gaussian smearing of 0.2 eV. Each energy had a search for lower electronic states. rev-vdW-DF2's also tested for a magnet, and the other methods have spin only where it found one. Wavenumbers are with the slab held still, so by the reduced mass the stretch of a bond to one of its atoms is too low, by up to about half where that atom is much the lighter. Reactants and products are each at their lowest found, and apart, from runs that aren't among those timed here. Atoms count as bonded within 1.22 times the sum of their covalent radii plus 0.1 Å, and hollows of different stacking aren't told apart.", "search": "The learned potential PET-MAD began 18 scans and 40 guesses with the bonds half made, and refined the lowest, which it also tried at 24 other places. Another learned potential climbed from 32 copies of the lowest tops. DFT tried 3 of the lowest paths, and a lower one may exist. Moves between sites and conformers are taken to be faster than the step. One calculator jumped between all these structures, which is the likely cause of any warning on its trajectory's energy.", "known_errors": ["Against 15 barriers of small molecules on Ru, Rh, Ir and NiAl, derived from measurements (three are those of functionals that match molecular beams, one of them RPBE), the mean absolute error was 0.41 eV (46% of the mean size) in rev-vdW-DF2, 0.50 (55%) in r²SCAN+rVV10, 0.35 (39%) in optB88-vdW and 0.16 (18%) in RPBE. On average rev-vdW-DF2 put the 7 from the gas 0.56 eV (77%) too low, the 5 splittings on the surface 0.29 eV (31%) too low and the 3 recombinations 0.28 eV (22%) too high. In rev-vdW-DF2, 29 differences between them of over 0.2 eV (0.87 on average) were 58% off, and 86% had the right sign. So rev-vdW-DF2 missed our pass mark (0.2 eV and 25%, with differences under 50% off and 85% right in sign). RPBE met it. Trends between faces are barely tested. No measured case had a halogen, a precursor or a large ligand, or was on Mo or a silicide.", "A random 162 steps were searched again on PET-MAD alone, about three times as hard and from another seed. In rev-vdW-DF2 its top was over 0.1 eV lower (about 14% of a typical barrier) in 24, and that much higher in 11. Only 10 of the lower ones were converged saddles that lead to the products, and those were at most 0.5 eV lower.", "As a test of the program alone, VASP made r²SCAN+rVV10 single points on the same structures for 1099 steps of smaller fragments without spin. Its barriers differed from our DFT code's by a mean 0.004 eV (0.6% of their mean size), and by at most 0.03."], "outcome": "The top is a saddle that was converged on DFT's forces, with a negative curvature along its mode. DFT relaxations from its two sides gave the structures before and after it. Those could stop at 0.05 eV/Å, so either may be a shelf and no true minimum.", "top_above_the_reactants_eV": {"rev-vdW-DF2": 1.54, "r²SCAN+rVV10": 1.52, "optB88-vdW": 1.45, "RPBE": 1.53, "range": "0.09 eV, 6% of their mean size (0.09 eV without RPBE)"}, "reaction_energy_eV": {"rev-vdW-DF2": -0.79, "r²SCAN+rVV10": -0.79, "optB88-vdW": -0.89, "RPBE": -0.74, "range": "0.15 eV, 19% of their mean size (0.10 eV without RPBE)", "signs": "agree"}, "rates": {"about": "By transition-state theory, at kT/h over the highest in free energy of the top and the two sides, with no tunnelling, diffusion or count of equivalent paths. Where two fragments meet, a constant is per site, and is to be multiplied by both coverages. The adsorbate's atoms vibrate harmonically on a rigid slab, with imaginary modes and those under 50 cm⁻¹ raised to that, which understates the entropy of what is loosely bound.", "°C": [200, 300, 400], "forward": {"rev-vdW-DF2_zero_point_change_to_the_top_eV": -0.14, "rev-vdW-DF2_prefactor_over_the_top_at_300_°C_per_s": "4.1e+13", "log10_rate_constant_per_s": {"rev-vdW-DF2": [-1.3, 1.4, 3.3], "r²SCAN+rVV10": [-1.2, 1.5, 3.4], "optB88-vdW": [-0.4, 2.1, 3.9], "RPBE": [-1.3, 1.4, 3.3], "range": [0.9, 0.7, 0.6], "range_without_RPBE": [0.9, 0.7, 0.6]}}, "backward": {"rev-vdW-DF2_zero_point_change_to_the_top_eV": -0.05, "rev-vdW-DF2_prefactor_over_the_top_at_300_°C_per_s": "2.2e+13", "log10_rate_constant_per_s": {"rev-vdW-DF2": [-11.0, -6.7, -3.6], "r²SCAN+rVV10": [-10.9, -6.6, -3.6], "optB88-vdW": [-11.2, -6.9, -3.8], "RPBE": [-10.4, -6.2, -3.2], "range": [0.8, 0.7, 0.6], "range_without_RPBE": [0.3, 0.3, 0.2]}}}, "in_rev-vdW-DF2": {"apart": {"CH3O*": "O to 2 Al", "CH3*": "C to 1 Al", "O*": "O to 2 Al and 1 Ta"}, "along_the_path": {"before": {"eV_against_the_top_on_the_structures_mesh": -1.54, "parting_C1–O5_Å": 1.45, "bonded": "O to 2 Al"}, "top": {"eV_against_the_top_on_the_structures_mesh": 0.0, "parting_C1–O5_Å": 2.21, "bonded": "O to 2 Al"}, "after": {"eV_against_the_top_on_the_structures_mesh": -2.24, "parting_C1–O5_Å": 3.01, "bonded": "C to 1 Al; O to 2 Al and 1 Ta"}}, "at_the_top": {"bonds_to_the_slab_Å": {"O5–Al(s)": [1.78, 1.79]}, "own_bonds_Å": {"C1–H2": 1.09, "C1–H3": 1.09, "C1–H4": 1.09}, "bader_charge_e": -1.53, "bader_charges_e": {"C1": -0.09, "H2": 0.04, "H3": 0.02, "H4": 0.03, "O5": -1.54}, "work_function_eV": {"clean": 4.01, "with_it": 4.03}, "moment_of_the_cell_μB": 0.48, "largest_move_of_a_slab_atom_Å": 0.16, "wavenumbers_cm-1": "340i 25 60 87 156 411 505 547 576 827 1349 1370 3000 3157 3183", "structure_Å": "C1 0.00 0.00 2.70; H2 -0.90 -0.28 3.24; H3 0.06 1.02 2.31; H4 0.93 -0.48 3.00; O5 -0.73 -1.19 0.98; Al(s) -2.19 -0.68 0.06; Al(s) 0.72 -0.66 0.11"}}, "notes": ["The top's structure and vibrations were found without spin. Its single point has spin, which lowers it by 0.02 eV in rev-vdW-DF2."], "doubts": ["Some of these results are doubtful; see the notes after them."], "notes_on_the_results": {"doubts": ["The top has a force of 0.37 eV/Å in the run that gave its energy."]}, "run_times": ["a search for a fragment's poses with the learned potential PET-MAD (89 atoms): 187 s on 16 vCPUs (AMD EPYC).", "a search for a step's saddles with the learned potential PET-MAD (89 atoms): 1,428 s on 16 vCPUs (Intel Xeon).", "rev-vdW-DF2 search for a saddle and its ends in our DFT code, with the learned potential PET-MAD choosing the steps, 2 runs (89 atoms): 495 to 1,428 s each on 16 vCPUs (AMD EPYC, Intel Xeon).", "rev-vdW-DF2 relaxation of a slab in our DFT code (84 atoms): 35 s on 16 vCPUs (AMD EPYC).", "rev-vdW-DF2 single point on a slab in our DFT code, with a search for lower electronic states, 3 runs (84 to 89 atoms): 18 to 843 s each on 16 vCPUs (AMD EPYC, Intel Xeon).", "r²SCAN+rVV10 single point on a slab in our DFT code, with a search for lower electronic states, 2 runs (84 to 89 atoms): 126 to 912 s each on 16 vCPUs (AMD EPYC, Intel Xeon).", "optB88-vdW single point on a slab in our DFT code, with a search for lower electronic states, 2 runs (84 to 89 atoms): 29 to 188 s each on 16 vCPUs (AMD EPYC).", "RPBE single point on a slab in our DFT code, with a search for lower electronic states, 2 runs (84 to 89 atoms): 28 to 644 s each on 16 vCPUs (AMD EPYC, Intel Xeon).", "searches for saddles and their ends with a learned potential, and not DFT (89 atoms): 8 s on one shared H100.", "rev-vdW-DF2 force constants of an adsorbate by finite differences in our DFT code (89 atoms): 857 s on 16 vCPUs (AMD EPYC)."]}